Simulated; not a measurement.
{"series": "Co(CO)(NO)* → Co(NO)* + CO*, on the clean faces of conductors", "what_changes": "the face", "about": "These values are gathered from the members' own records, and the series may have further members that aren't given here. A pair of members is compared in the methods that have both. The methods disagree on it if two put it in opposite orders, each by more than any stated margin, and it's otherwise too close to tell if one is within that margin. Signs are counted likewise. A percentage is null where the mean size is within the margin. Agreement between methods doesn't show that they're right.", "quantities": [{"quantity": "the reaction's energy, in eV", "methods_and_checks": ["Plane-wave PAW DFT. rev-vdW-DF2 made the structures and vibrations, from starts that learned potentials proposed, and r²SCAN+rVV10, optB88-vdW and RPBE are single points on those structures. optB88-vdW is close kin to rev-vdW-DF2, so their agreement shows little, and RPBE has no dispersion, so it binds large fragments too weakly. A star marks what is adsorbed. Each fragment is alone in its cell on a clean face, where a film that grows is crowded and rough. Energies are electronic, with no zero-point energy unless they say so. Against 9 binding energies of H, O and small molecules on Ru, Rh and Ir, derived from measurements, the mean absolute error was 0.33 eV (29% of the mean size) in rev-vdW-DF2, 0.49 (43%) in r²SCAN+rVV10, 0.33 (29%) in optB88-vdW and 0.29 (25%) in RPBE. In rev-vdW-DF2, all of them were too strong. RPBE's error is mostly that of NH₃ and two alkanes, which it binds too weakly or not at all. In rev-vdW-DF2, 7 differences between them of over 0.2 eV (0.61 on average) were 25% off, and 100% had the right sign. So rev-vdW-DF2 missed our pass mark (0.2 eV and 25%, with differences under 50% off and 85% right in sign). Trends between faces are barely tested. No measured case had a halogen, a precursor or a large ligand, or was on Mo or a compound. In all 26 whole reactions that were checked against tabulated enthalpies (of metal halides, carbonyls and RuO₄), all four methods put the way from the gaseous precursor to the film too far uphill, by a mean 1.6 to 1.9 eV a molecule (47% to 57% of the mean size). Their spread doesn't show this error, and how it's shared among the steps is unknown."], "members": [{"member": "Co(0001)", "note": "Co(CO)(NO)* has a ligand that touches its Co only by another atom than the usual C, which is 2.45 Å away. Co(CO)(NO)* has a ligand that touches its Co only by another atom than the usual N, which is 2.55 Å away. Co(NO)* has a ligand that touches its Co only by another atom than the usual N, which is 2.50 Å away.", "rev-vdW-DF2": 0.23, "r²SCAN+rVV10": 0.19, "optB88-vdW": 0.19, "RPBE": 0.04}, {"member": "CoAl(110)", "note": "Co(CO)(NO)* has a ligand that touches its Co only by another atom than the usual C, which is 2.50 Å away. Co(CO)(NO)* has a moment, but r²SCAN+rVV10 would make the whole slab a magnet. So that method ran without spin, and its energy includes rev-vdW-DF2's change with spin, of -0.01 eV. Co(NO)* has a moment, but r²SCAN+rVV10 would make the whole slab a magnet. So that method ran without spin, and its energy includes rev-vdW-DF2's change with spin, of -0.03 eV.", "rev-vdW-DF2": 0.0, "r²SCAN+rVV10": 0.09, "optB88-vdW": -0.08, "RPBE": -0.47}, {"member": "CoSi(100)", "rev-vdW-DF2": 0.1, "r²SCAN+rVV10": 0.08, "optB88-vdW": 0.12, "RPBE": 0.1}, {"member": "CoSi₂(110)", "rev-vdW-DF2": -0.64, "r²SCAN+rVV10": -0.67, "optB88-vdW": -0.64, "RPBE": -0.69}, {"member": "CoSi₂(111)", "rev-vdW-DF2": -0.69, "r²SCAN+rVV10": -0.79, "optB88-vdW": -0.56, "RPBE": -1.08}], "agreement": {"margin": 0.05, "all methods but RPBE": {"on_each_member's_sign": {"agree": 4, "disagree": 1}, "on_each_pair's_order": {"agree": 8, "disagree": 1, "too_close_to_tell": 1}}, "all methods": {"on_each_member's_sign": {"agree": 3, "disagree": 1, "too_close_to_tell": 1}, "on_each_pair's_order": {"agree": 7, "disagree": 2, "too_close_to_tell": 1}}, "r²SCAN+rVV10 against rev-vdW-DF2": {"on_each_member's_sign": {"agree": 4, "disagree": 0, "too_close_to_tell": 1}, "on_each_pair's_order": {"agree": 8, "disagree": 0, "too_close_to_tell": 2}, "mean_difference": -0.02, "mean_absolute_difference_as_percent_of_the_mean_size": 16.9, "mean_absolute_difference_in_changes_between_members_as_percent_of_their_mean_size": 15.5}, "optB88-vdW against rev-vdW-DF2": {"on_each_member's_sign": {"agree": 4, "disagree": 0, "too_close_to_tell": 1}, "on_each_pair's_order": {"agree": 9, "disagree": 0, "too_close_to_tell": 1}, "mean_difference": 0.006, "mean_absolute_difference_as_percent_of_the_mean_size": 16.3, "mean_absolute_difference_in_changes_between_members_as_percent_of_their_mean_size": 18.6}, "RPBE against rev-vdW-DF2": {"on_each_member's_sign": {"agree": 3, "disagree": 0, "too_close_to_tell": 2}, "on_each_pair's_order": {"agree": 8, "disagree": 1, "too_close_to_tell": 1}, "mean_difference": -0.22, "mean_absolute_difference_as_percent_of_the_mean_size": 66.3, "mean_absolute_difference_in_changes_between_members_as_percent_of_their_mean_size": 49.6}}}, {"quantity": "the barrier, as the rise from the reactants to the highest of them, the top and the products, in eV", "methods_and_checks": ["Plane-wave PAW DFT. rev-vdW-DF2 made the structures and vibrations, from starts that learned potentials proposed, and r²SCAN+rVV10, optB88-vdW and RPBE are single points on those structures. optB88-vdW is close kin to rev-vdW-DF2, so their agreement shows little, and RPBE has no dispersion, so it binds large fragments too weakly. A star marks what is adsorbed. Each fragment is alone in its cell on a clean face, where a film that grows is crowded and rough. Energies are electronic, with no zero-point energy unless they say so. Against 15 barriers of small molecules on Ru, Rh, Ir and NiAl, derived from measurements (three are those of functionals that match molecular beams, one of them RPBE), the mean absolute error was 0.41 eV (46% of the mean size) in rev-vdW-DF2, 0.50 (55%) in r²SCAN+rVV10, 0.35 (39%) in optB88-vdW and 0.16 (18%) in RPBE. On average rev-vdW-DF2 put the 7 from the gas 0.56 eV (77%) too low, the 5 splittings on the surface 0.29 eV (31%) too low and the 3 recombinations 0.28 eV (22%) too high. In rev-vdW-DF2, 29 differences between them of over 0.2 eV (0.87 on average) were 58% off, and 86% had the right sign. So rev-vdW-DF2 missed our pass mark (0.2 eV and 25%, with differences under 50% off and 85% right in sign). RPBE met it. Trends between faces are barely tested. No measured case had a halogen, a precursor or a large ligand, or was on Mo or a silicide. In all 26 whole reactions that were checked against tabulated enthalpies (of metal halides, carbonyls and RuO₄), all four methods put the way from the gaseous precursor to the film too far uphill, by a mean 1.6 to 1.9 eV a molecule (47% to 57% of the mean size). Their spread doesn't show this error, and how it's shared among the steps is unknown."], "members": [{"member": "Co(0001)", "note": "Co(CO)(NO)* has a ligand that touches its Co only by another atom than the usual C, which is 2.45 Å away. Co(CO)(NO)* has a ligand that touches its Co only by another atom than the usual N, which is 2.55 Å away. Co(NO)* has a ligand that touches its Co only by another atom than the usual N, which is 2.50 Å away.", "rev-vdW-DF2": 0.34, "r²SCAN+rVV10": 0.19, "optB88-vdW": 0.32, "RPBE": 0.17}, {"member": "CoAl(110)", "note": "Co(CO)(NO)* has a ligand that touches its Co only by another atom than the usual C, which is 2.50 Å away. Co(CO)(NO)* has a moment, but r²SCAN+rVV10 would make the whole slab a magnet. So that method ran without spin, and its energy includes rev-vdW-DF2's change with spin, of -0.01 eV. Co(NO)* has a moment, but r²SCAN+rVV10 would make the whole slab a magnet. So that method ran without spin, and its energy includes rev-vdW-DF2's change with spin, of -0.03 eV. The top has a moment, but r²SCAN+rVV10 would make the whole slab a magnet. So that method ran without spin, and its energy includes rev-vdW-DF2's change with spin, of -0.05 eV. The top has a moment in RPBE that differs from rev-vdW-DF2's by over 2 μB, so that energy may include the slab's own magnetism.", "rev-vdW-DF2": 0.35, "r²SCAN+rVV10": 0.48, "optB88-vdW": 0.28, "RPBE": 0.0}, {"member": "CoSi(100)", "rev-vdW-DF2": 0.39, "r²SCAN+rVV10": 0.45, "optB88-vdW": 0.4, "RPBE": 0.3}, {"member": "CoSi₂(110)", "note": "The saddle's mode hardly changes the reacting Co–C distance, so it's mainly another motion, such as a turn, a slide or an approach to the slab. The top moves distant atoms of the slab by up to 0.41 Å, so its energy may include a change of the face itself.", "rev-vdW-DF2": 0.12, "r²SCAN+rVV10": 0.12, "optB88-vdW": 0.15, "RPBE": 0.21}, {"member": "CoSi₂(111)", "note": "On the lowest proposed path DFT found no saddle, and its start relaxed straight to the products. ", "rev-vdW-DF2": 0.73, "r²SCAN+rVV10": 0.73, "optB88-vdW": 0.81, "RPBE": 0.39}], "agreement": {"margin": 0.05, "all methods but RPBE": {"on_each_member's_sign": {"agree": 5, "disagree": 0}, "on_each_pair's_order": {"agree": 7, "disagree": 0, "too_close_to_tell": 3}}, "all methods": {"on_each_member's_sign": {"agree": 4, "disagree": 0, "too_close_to_tell": 1}, "on_each_pair's_order": {"agree": 5, "disagree": 2, "too_close_to_tell": 3}}, "r²SCAN+rVV10 against rev-vdW-DF2": {"on_each_member's_sign": {"agree": 5, "disagree": 0}, "on_each_pair's_order": {"agree": 7, "disagree": 0, "too_close_to_tell": 3}, "mean_difference": 0.008, "mean_absolute_difference_as_percent_of_the_mean_size": 17.6, "mean_absolute_difference_in_changes_between_members_as_percent_of_their_mean_size": 48.8}, "optB88-vdW against rev-vdW-DF2": {"on_each_member's_sign": {"agree": 5, "disagree": 0}, "on_each_pair's_order": {"agree": 7, "disagree": 0, "too_close_to_tell": 3}, "mean_difference": 0.006, "mean_absolute_difference_as_percent_of_the_mean_size": 10.9, "mean_absolute_difference_in_changes_between_members_as_percent_of_their_mean_size": 27.6}, "RPBE against rev-vdW-DF2": {"on_each_member's_sign": {"agree": 4, "disagree": 0, "too_close_to_tell": 1}, "on_each_pair's_order": {"agree": 5, "disagree": 1, "too_close_to_tell": 4}, "mean_difference": -0.172, "mean_absolute_difference_as_percent_of_the_mean_size": 53.9, "mean_absolute_difference_in_changes_between_members_as_percent_of_their_mean_size": 89.0}}}]}